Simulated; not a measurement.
{"formula": "HoB2C2", "space_group": "P4/mbm", "property": "Seebeck coefficient against doping and temperature", "of": {"carriers": "electrons"}, "method": {"name": "Boltzmann equation at a constant relaxation time, on r²SCAN's bands with spin–orbit coupling", "program": "VASP 6.6.1 and BoltzTraP2 26.3.1", "known_error": "In our tests on six undoped semimetals at 300 K, it had the wrong sign in four, and missed the measured coefficients by 9 to 177 μV/K. In later tests with our DFT code on ScAs and WSi₂, whose bands overlap by over 1 eV, it had the right signs, and missed their small coefficients by up to 7 μV/K. Our only test on a doped crystal whose bands overlap by over 0.1 eV in r²SCAN was Cu₃SbSe₄, which is really a semiconductor, and there it missed measured coefficients by up to 340 μV/K."}, "notes": ["The bands are VASP's, with its own PAW files, since our DFT code can't give spin–orbit coupling with the PAW files that we made to hold 4f in the core. So their gap without the coupling can differ from the ground state's.", "Each mass is that of one parabolic band with as many electrons and the same conductivity or Seebeck coefficient. Those are of the electrons alone, and count the undoped crystal's own among them.", "The values without an axis are for grains of all orientations side by side.", "While one sign of carrier conducts, the coefficient depends on how the relaxation time changes with energy, and not on its length. The second set of values has scattering in proportion to the density of states, which in doped crystals missed measurements by more, nearly always falling short, and sometimes had the wrong sign. Among undoped semimetals it had the measured sign in CoSi, NbP, NbAs, TaAs and ScAs, but on r²SCAN's bands not in Fe₂VAl.", "Doping only moves the Fermi level in the static crystal's bands, which is crude at 10²¹ per cm³. Phonon drag and polarons are left out, and whether the crystal can be so doped or so heated isn't calculated.", "The remaining notes are on the crystal's structure and ground state.", "Ho is calculated as trivalent, with its 4f electrons held in the core, so their moment and levels are left out. Its PAW file is pslibrary's, regenerated with an added f projector that was set by agreement with VASP."], "caution": "Some of these results are doubtful; see the notes after them.", "values": {"net_doping_per_cm3": [1e+18, 1e+19, 1e+20, 1e+21], "seebeck_coefficient_microvolt_per_K": {"300 K": [-5, -5, -5, -4], "600 K": [-10, -10, -10, -8], "900 K": [-13, -13, -13, -12]}, "seebeck_coefficient_with_scattering_by_density_of_states_microvolt_per_K": {"300 K": [-5, -5, -5, -4], "600 K": [-4, -4, -5, -6], "900 K": [-3, -3, -3, -5]}, "seebeck_coefficient_by_axis_microvolt_per_K": {"a": {"300 K": [-2, -2, -2, -2], "600 K": [-3, -3, -3, -3], "900 K": [-5, -5, -5, -5]}, "c": {"300 K": [-12, -12, -11, -9], "600 K": [-23, -23, -22, -18], "900 K": [-29, -29, -29, -25]}}, "conductivity_over_relaxation_time_1e18_per_ohm_m_s": {"300 K": [570, 570, 580, 600], "600 K": [570, 570, 570, 590], "900 K": [570, 570, 570, 590]}, "conductivity_over_relaxation_time_by_axis_1e18_per_ohm_m_s": {"a": {"300 K": [570, 570, 570, 580], "600 K": [570, 570, 570, 580], "900 K": [570, 570, 570, 580]}, "c": {"300 K": [580, 580, 580, 620], "600 K": [570, 570, 570, 620], "900 K": [560, 560, 560, 600]}}, "undoped_seebeck_coefficient_microvolt_per_K": {"300 K": -5, "600 K": -10, "900 K": -13}, "undoped_seebeck_coefficient_with_scattering_by_density_of_states_microvolt_per_K": {"300 K": -5, "600 K": -4, "900 K": -3}, "undoped_seebeck_coefficient_by_axis_microvolt_per_K": {"a": {"300 K": -2, "600 K": -3, "900 K": -5}, "c": {"300 K": -12, "600 K": -23, "900 K": -29}}, "undoped_conductivity_over_relaxation_time_1e18_per_ohm_m_s": {"300 K": 570, "600 K": 570, "900 K": 570}, "undoped_conductivity_over_relaxation_time_by_axis_1e18_per_ohm_m_s": {"a": {"300 K": 570, "600 K": 570, "900 K": 570}, "c": {"300 K": 580, "600 K": 570, "900 K": 560}}, "undoped_carriers_of_each_sign_per_cm3": {"300 K": 3.5e+21, "600 K": 3.5e+21, "900 K": 3.6e+21}, "fermi_level_above_the_conduction_band_bottom_eV": {"300 K": [1.56, 1.56, 1.56, 1.62], "600 K": [1.56, 1.56, 1.56, 1.62], "900 K": [1.55, 1.55, 1.56, 1.61]}, "conductivity_mass_in_electron_masses": {"300 K": [0.3, 0.3, 0.3, 0.32], "600 K": [0.31, 0.31, 0.31, 0.32], "900 K": [0.31, 0.31, 0.31, 0.33]}, "seebeck_mass_in_electron_masses": {"300 K": [0.99, 0.99, 0.99, 0.93], "600 K": [0.99, 0.99, 0.99, 0.95], "900 K": [0.94, 0.94, 0.94, 0.94]}, "highest_power_factor_over_relaxation_time_1e10_W_per_m_K2_s": {"300 K": 1.4, "600 K": 5.5, "900 K": 10}, "doping_at_that_power_factor_per_cm3": {"300 K": 1e+17, "600 K": 1e+17, "900 K": 1e+17}, "seebeck_coefficient_at_that_power_factor_microvolt_per_K": {"300 K": -5, "600 K": -10, "900 K": -13}, "overlap_of_these_bands_eV": 2.41}, "structure": {"cell": {"a": 5.324, "c": 3.531}, "sites": [["Ho", "2a", 0, 0, 0], ["B", "4h", 0.1362, 0.6362, 0.5], ["C", "4h", 0.3377, 0.8377, 0.5]], "relaxed_in": "r²SCAN", "starting_structure": "a measured one from the Crystallography Open Database"}, "ground_state": {"method": "r²SCAN", "program": "our DFT code", "energy_above_hull_meV_per_atom": 0, "magnetic_order_without_4f_moments": "none"}, "notes_on_the_results": {"notes": ["The undoped crystal's own electrons and holes change the coefficient by 10 μV/K or more up to 10²⁰ per cm³ at 300 K, up to 10²¹ at 600 K and up to 10²¹ at 900 K, and the second set's often at heavier doping and lower temperature too. Those values hang on the overlap, and on giving electrons and holes the same relaxation time. r²SCAN can close a real gap. In our DFT code and without spin–orbit coupling, HSE06 gives these bands no gap.", "The bands have an overlap of 2.41 eV, against an overlap of 2.42 eV without spin–orbit coupling. A narrow gap or an overlap can change much with the method, and these results with it. The 4f electrons of Ho are held in the core. That leaves out their moments, which would scatter the carriers, and their levels, which may lie in the gap and trap them.", "Within 0.3 eV of their bottom, the conduction bands have minima at R (2 valleys). Valleys with a barrier of under 15 meV between them count as one.", "BoltzTraP2 interpolated the bands from 775 k-points that symmetry leaves distinct, and misses further points in and around the overlap by about 7 meV.", "If the real crystal has a gap, even HSE06 may leave it too narrow or closed, since the structure was relaxed without one, which can move the bonds that set it.", "The undoped values hang on the overlap, and the coefficient above all on the assumption that electrons and holes have the same relaxation time.", "The highest power factor is sought among the dopings of 10¹⁷ to 10²¹ per cm³ that give the coefficient the carriers' own sign, and leave the Fermi level within 0.5 eV of the overlap. At 300, 600 and 900 K it is still rising at one of those limits. At 300, 600 and 900 K its coefficient is under 100 μV/K in size, so the carriers' own conduction of heat would leave a poor thermoelectric."]}, "run_times": {"this_property": ["VASP, r²SCAN single point, 2 runs (10 atoms): 22 s (48 k-points, light settings) and 1.7 min (448 k-points) on 4 vCPUs (Intel Xeon).", "VASP, r²SCAN single point with band energies (10 atoms, 432 k-points, bands at 128 k-points): 3.2 min on 4 vCPUs (Intel Xeon).", "VASP, r²SCAN+SOC single point with band energies, 4 runs (10 atoms, 504 k-points): from 7.4 min (bands at 48 k-points) to 18 min (bands at 255 k-points) on 16 vCPUs, summing to 55 min.", "BoltzTraP2, band interpolation and Boltzmann transport (10 atoms, 16 bands, 775 irreducible k-points): 36 s on 4 vCPUs (AMD EPYC).", "BoltzTraP2, band interpolation and search for valleys (10 atoms, 16 bands, 775 irreducible k-points): 27 s on 4 vCPUs (AMD EPYC).", "Together these used 15 vCPU-hours."]}}